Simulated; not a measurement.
{"formula": "Ta3W", "space_group": "Immm", "property": "thermal expansion", "method": {"name": "the quasi-harmonic approximation to first order (Grüneisen's relation), by finite displacements in r²SCAN", "program": "The DFT code for the forces and stresses, with our own scripts for the phonons and their sums", "known_error": "In our test of r²SCAN on 24 metals, mostly elements, the mean coefficient near 300 K was typically 10% from the measured one, and nine in ten were within 27%, while along an axis r²SCAN and PBEsol differed by up to 7 × 10⁻⁶/K in seven metals, and by 17 in a layered one."}, "notes": ["The phonons are frozen waves at 2 special wavevectors, in supercells of up to 16 atoms, with the crystal pulled and pushed by up to 0.8%.", "The modes and the stiffness are kept as at 0 K, so above 300 K a real crystal's coefficient usually rises further than these do.", "The full quasi-harmonic approximation, which lets the crystal soften as it swells and here, as a simplification, takes each frequency as a straight line in the strain, is no surer than the first order.", "In our test, a finer set of wavevectors typically moved the Grüneisen parameter of a group of modes by under 0.1, but by up to 0.4, and its mean frequency by up to 6%.", "The listed modes are at the volume of 0 K, and their Grüneisen parameters are for pressure from all sides. A single mode's is less sure than a group's, above all at a low frequency.", "In a metal the axes are much less sure than their mean.", "Left out are defects, melting and other changes of phase, and any anharmonicity beyond the modes' shift with strain.", "A mean coefficient is over the directions, and at one temperature unless a range is named. The bulk moduli are Reuss's bound. Those at 0 and 300 K are the static lattice's at those temperatures' volumes, so they have only the softening that comes from swelling. The modes are grouped by frequency, and their Grüneisen parameters are weighted by heat capacity. Those, the thermal pressures and any compliances are at the volume of 0 K with zero-point motion, and the mean coefficient is the thermal pressure over three times the modulus there.", "Wavevectors q are in the reciprocal axes of the conventional cell.", "The values leave out spin–orbit coupling."], "structure": {"cell": {"a": 3.258, "b": 4.622, "c": 9.263}, "sites": [["Ta", "2a", 0, 0, 0], ["Ta", "4j", 0.5, 0, 0.2593], ["W", "2c", 0.5, 0.5, 0]], "relaxed_in": "r²SCAN", "starting_structure": "a calculated one from the Alexandria database"}, "values": {"mean_linear_expansion_at_300_K_1e-6_per_K": 5.5, "expansion_by_axis_at_300_K_1e-6_per_K": {"a": 5.4, "b": 5.2, "c": 5.9}, "thermal_pressure_by_axis_at_300_K_MPa_per_K": {"a": 3.6, "b": 3.6, "c": 3.8}, "compliances_at_0_K_per_TPa": {"S11": 4.63, "S22": 5.01, "S33": 4.3, "S12": -1.88, "S13": -1.28, "S23": -1.58}, "mean_linear_expansion_by_temperature_1e-6_per_K": {"100 K": 4.0, "200 K": 5.2, "300 K": 5.5, "400 K": 5.6, "500 K": 5.7, "700 K": 5.8, "1000 K": 5.9, "1300 K": 6.0}, "mean_linear_expansion_from_300_to_1000_K_1e-6_per_K": 5.7, "fully_quasi_harmonic_expansion_at_300_K_1e-6_per_K": 5.6, "electrons_part_of_expansion_1e-6_per_K": 0.1, "mean_gruneisen_parameter_at_300_K": 1.56, "mean_frequency_by_third_of_the_modes_cm-1": {"lowest": 94, "middle": 140, "highest": 169}, "gruneisen_parameter_by_third_of_the_modes": {"lowest": 1.3, "middle": 1.5, "highest": 1.9}, "part_of_mean_expansion_by_third_of_the_modes_1e-6_per_K": {"lowest": 1.6, "middle": 1.7, "highest": 2.1}, "thermal_pressure_at_300_K_MPa_per_K": 3.7, "zero_point_swelling_percent_of_volume": 0.17, "volume_at_300_K_Å3_per_atom": 17.53, "density_at_300_K_g_per_cm3": 17.21, "static_bulk_modulus_GPa": 225, "bulk_modulus_at_0_K_GPa": 223, "bulk_modulus_at_300_K_GPa": 221, "heat_capacity_at_constant_pressure_at_300_K_J_per_K_mol_atoms": 24.9, "specific_heat_at_300_K_J_per_g_K": 0.137, "electrons_part_of_heat_capacity_J_per_K_mol_atoms": 0.6, "calculated_wavevectors": [{"at": "q = (1/4, 0, 1/4)", "percent_of_zone": 50.0, "modes_as_cm-1_and_gruneisen_parameter": [[50, 1.5], [59, 1.0], [107, 1.7], [122, 0.9], [127, 1.3], [137, 1.4], [142, 1.0], [156, 2.3], [158, 1.9], [174, 2.04], [176, 1.81], [178, 1.99]]}, {"at": "q = (1/4, 1/2, 1/4)", "percent_of_zone": 50.0, "modes_as_cm-1_and_gruneisen_parameter": [[93, 1.5], [97, 1.3], [108, 1.4], [121, 1.3], [128, 1.3], [130, 1.1], [146, 1.4], [150, 2.0], [161, 1.8], [163, 1.9], [169, 2.1], [174, 1.93]]}]}, "ground_state": {"method": "r²SCAN", "program": "dft", "energy_above_hull_meV_per_atom": 0, "magnetic_order": "none"}, "notes_on_the_results": {"notes": ["The wavevectors were chosen by the learned potentials PET-OMAD and PET-MAD, which give 6.4 and 6.4 × 10⁻⁶/K for the mean coefficient at 300 K, on structures that the potentials relaxed and DFT didn't. In our tests such a set typically missed a denser one's mean coefficient by 1%, and one time in ten by 4%, and an axis by three times as much.", "No mode at these wavevectors has a negative Grüneisen parameter.", "In DFT the crystal has no imaginary mode at the wavevectors that were calculated for these numbers, near the volume that zero-point motion gives it. The electrons are smeared by 0.25 eV, which can hide an instability that comes from states near the Fermi level. The crystal is stable throughout the zone in the learned potentials PET-OMAD, PET-MAD and PET-OMat, on structures that the potentials relaxed and DFT didn't.", "A separate calculation of its harmonic spectrum, by frozen waves, found no imaginary mode at its own wavevectors."]}, "run_times": {"this_property": ["The learned potential PET-OMAD, relaxation, and quasi-harmonic phonons in supercells (4-atom unit cell): 42 s on 4 vCPUs (Intel Xeon).", "The learned potential PET-MAD, relaxation, and quasi-harmonic phonons in supercells (4-atom unit cell): 99 s on 4 vCPUs (Intel Xeon).", "The learned potential PET-OMat, relaxation, and quasi-harmonic phonons in supercells (4-atom unit cell): 64 s on 4 vCPUs (Intel Xeon).", "r²SCAN single point, 7 runs (4 atoms, 2,000 k-points): 12 to 28 s each on 4 vCPUs, summing to 2.1 min.", "r²SCAN single point, 2 runs (4 atoms, 2,000 k-points): 5 to 7 s each on 16 vCPUs.", "r²SCAN single point (4 atoms, 2,000 k-points): 3 s on one H100 GPU.", "r²SCAN single point, 8 runs (4 atoms, 2,000 k-points): 11 to 19 s each on 4 vCPUs, summing to 2.0 min.", "r²SCAN single point, 60 runs (16 atoms): from 15 s (112 k-points) to 31 s (120 k-points) on 16 vCPUs, summing to 21 min.", "Together these used 6.0 vCPU-hours and 3 s of an H100."]}}